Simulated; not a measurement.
{"formula": "Ba2As6O11", "space_group": "P1", "property": "piezoelectric response", "method": {"name": "r²SCAN, from the Berry phases and stresses of strained cells, the Born charges and the vibrations at Γ, at 0 K", "program": "dft", "known_error": "In our tests of r²SCAN on three crystals like wurtzite, d₃₃ was 2 to 20% from the measured one, and a soft crystal's coefficients, or those whose electrons' and atoms' parts largely cancel, can be much further off."}, "notes": ["The coefficients are the independent ones of one domain, in Voigt's notation, with x along a and y in the plane of a and b. e is for a held strain, and d for a free crystal. Both change sign in the inverted crystal.", "The remaining notes are on the crystal's structure and ground state.", "The gap in r²SCAN is typically 20 to 30% too narrow, by our tests."], "caution": "Some of these results are doubtful; see the notes after them.", "values": {"largest_longitudinal_e_C_per_m2": 0.86, "largest_longitudinal_d_pC_per_N": null, "largest_shear_d_pC_per_N": null, "size_of_hydrostatic_d_pC_per_N": null, "largest_longitudinal_g_mV_m_per_N": 256, "largest_thickness_coupling_k2_percent": null, "largest_shear_thickness_coupling_k2_percent": null, "largest_clamped_film_e31f_C_per_m2": null, "largest_harvesting_figure_GPa": null, "e_C_per_m2": {"e11": -0.06, "e12": -0.02, "e13": -0.21, "e14": -0.12, "e15": -0.07, "e16": 0.12, "e21": 0.15, "e22": -0.32, "e23": -0.28, "e24": -0.24, "e25": 0.0, "e26": 0.42, "e31": 0.07, "e32": -0.43, "e33": -0.25, "e34": -0.24, "e35": 0.01, "e36": 0.33}, "d_pC_per_N": null}, "structure": {"cell": {"a": 5.278, "b": 7.129, "c": 9.105, "alpha": 71.04, "beta": 86.42, "gamma": 82.83}, "sites": [["Ba", "1a", 0, 0, 0], ["Ba", "1a", 0.4692, 0.6168, 0.8624], ["As", "1a", 0.0404, 0.897, 0.5439], ["As", "1a", 0.4887, 0.7026, 0.3467], ["As", "1a", 0.499, 0.1804, 0.2658], ["As", "1a", 0.507, 0.166, 0.7059], ["As", "1a", 0.969, 0.4379, 0.1805], ["As", "1a", 0.9818, 0.4286, 0.6164], ["O", "1a", 0.1142, 0.9579, 0.7], ["O", "1a", 0.2365, 0.71, 0.2395], ["O", "1a", 0.2379, 0.2655, 0.1332], ["O", "1a", 0.2361, 0.3325, 0.7545], ["O", "1a", 0.3532, 0.7672, 0.5164], ["O", "1a", 0.5249, 0.9853, 0.881], ["O", "1a", 0.597, 0.9484, 0.2354], ["O", "1a", 0.7231, 0.3052, 0.1222], ["O", "1a", 0.7378, 0.3207, 0.753], ["O", "1a", 0.9052, 0.6612, 0.6535], ["O", "1a", 0.964, 0.62, 0.0066]], "relaxed_in": "r²SCAN", "starting_structure": "a calculated one from the Alexandria database"}, "ground_state": {"method": "r²SCAN", "program": "dft", "energy_above_hull_meV_per_atom": 0, "magnetic_order": "none"}, "notes_on_the_results": {"notes": ["Elastic constants, with the atoms free and no field: C₁₁ = 104, C₁₂ = 29.3, C₁₃ = 23.9, C₂₂ = 52.9, C₂₃ = 13.6, C₃₃ = 40.9, C₄₄ = 11.1, C₅₅ = 19.3 and C₆₆ = 26.1 GPa, among others.", "The longitudinal e is largest in size along (x, y, z) = (−0.20, 0.77, 0.61), at −0.86 C/m². Of that, −0.17 comes from the electrons with the atoms held, and −0.69 from the atoms' shifts, to which the vibration at 40 cm⁻¹ (39% O, 32% Ba and 29% As, by kinetic energy) gives −0.66.", "The coupling k² of a plate's longitudinal thickness vibration is too unsure to count as a result, since a strain or a vibration is so soft that a small error in its stiffness would change it by more than a quarter. A shear thickness vibration's k² is too unsure to count as a result, since a small error in the forces would change it by more than a quarter.", "A clamped film's transverse coefficient e₃₁,f is too unsure to count as a result, since a small error in the forces would change it by more than a quarter.", "The strain coefficients d are too unsure to count one by one, since together they would change by more than a quarter with C₁₁, C₂₂, … C₆₆ each 1 GPa stiffer and the vibrations stiffer by their likely error. Most of that change comes from the vibrations, the lowest of which is at 40 cm⁻¹. So stiffened, the largest longitudinal d would be 23.5 pC/N and the largest shear coefficient would be 33.6 pC/N. A plate's largest voltage coefficient g is less sensitive, and is 256 mV m/N in size, with the field along (x, y, z) = (−0.25, 0.75, 0.61). The hydrostatic coefficient is too unsure to count as a result, since a small error in the forces would change it by more than a quarter.", "Those oversensitive figures came out as follows: the longitudinal k² 16.9%, the shear k² 26.4%, e₃₁,f 1.26 C/m², e₃₁,f²/ε 11.7 GPa, the largest longitudinal d 40.2 pC/N, the largest shear coefficient 57.9 pC/N and the hydrostatic coefficient 26.8 pC/N."]}, "run_times": {"this_property": ["r²SCAN DFPT Γ-point phonons, permittivity and Born charges with their ground state (19 atoms, 36 k-points, further k-points of its own for the field's response): 1.8 min on 16 vCPUs (Intel Xeon).", "r²SCAN single point with Berry-phase polarisation, 13 runs (19 atoms, 60 k-points): 10 to 36 s each on 16 vCPUs, summing to 3.8 min.", "Together these used 90 vCPU-minutes."]}}